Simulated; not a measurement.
{"formula": "ScCr2C2", "space_group": "Fddd", "property": "magnetocrystalline anisotropy and orbital moments", "method": {"name": "r²SCAN with spin–orbit coupling, in the projected form, by second variation, summed by tetrahedra, without the spins' canting", "program": "dft", "known_error": "On 20 ferromagnetic metals in our tests, given their measured structures and orders, it had the measured easy direction for 16 and the anisotropy constant within a factor of two for 10, but another order can reverse its sign. r²SCAN has no unique form for spins that can tilt. On 60 random magnets with small cells, in the DFT code but with smearing, older PAW data and coarser k-meshes, the spin–orbit part in its multicollinear form, which we trust less, differed from the projected form's by a median of 21%, and had the other sign for 6."}, "notes": ["The anisotropy is for 0 K, and includes the dipolar energy. We haven't tested the orbital moments against measurements.", "The remaining notes are on the crystal's structure and ground state.", "r²SCAN puts the magnetic metals Cr, Fe and Co too low in energy beside many of their compounds, so one that has been made can seem unstable, most of all where that element is among its competing phases.", "r²SCAN can give a metal moments that are too large, or that the real one lacks, and can choose the wrong order."], "structure": {"origin_choice": 2, "cell": {"a": 6.469, "b": 8.177, "c": 8.419}, "sites": [["Sc", "8a", 0.125, 0.125, 0.125], ["Cr", "16g", 0.125, 0.125, 0.49], ["C", "16f", 0.125, 0.4106, 0.125]], "relaxed_in": "r²SCAN", "starting_structure": "a calculated one from the Alexandria database"}, "values": {"anisotropy_constant_MJ_per_m3": 0.0041, "anisotropy_energy_meV_per_magnetic_atom": 0.0007, "hard_axis": "a", "direction_is_clear_of_the_k_point_error": false, "orbital_moments_μB": {"spins along c": {"Cr": -0.007}, "spins along b": {"Cr": -0.006}}}, "ground_state": {"method": "r²SCAN", "program": "dft", "energy_above_hull_meV_per_atom": 73, "magnetic_order": "antiferromagnetic"}, "notes_on_the_results": {"notes": ["In the calculated order, spins are opposed in all of the Cr–Cr pairs at 2.27 Å and in all at 2.61 Å. The real crystal's pattern can be another.", "Spin–orbit coupling is added to the collinear state by second variation. In r²SCAN the spin moments within atomic spheres are Cr ±0.82 μB.", "The easiest direction comes out as c. Spins along b cost 0.0007 meV per magnetic atom more, and along a, the hardest, 0.0271. The barrier between the first two is K = 0.0041 MJ/m³, to within about 0.0204 from the k-points and how they are summed. K is too near its error, so which direction is easier isn't settled.", "In meV per magnetic atom, the energy along b less that along c is made of +0.0036 from spin–orbit coupling in second variation with smearing, −0.0008 from removing the smearing and −0.0022 from the dipolar fields between the atoms (without a sample's shape). Half the change in each element's spin–orbit energy is Sc −0.0017, Cr +0.0056, C +0.0000. That splits what two elements cause together equally between them, and would add up to the first part if second order were exact.", "Orbital moments are means over a site's atoms, projected on orthogonalised (Löwdin) atomic orbitals, in second variation, and positive where parallel to the atom's spin.", "The dipolar part is summed over the spin density of the run without spin–orbit coupling. It leaves out each atom's field on itself, taking an atom to be all the points that lie nearest to it. With touching spheres as the atoms, it would be −0.0031 meV per magnetic atom, in place of −0.0022.", "In its projected form, r²SCAN sees the spin density only along the direction that is being tested, so a tilt of the spins away from that direction has no exchange field. Symmetry lets the spins cant when they lie along some of these directions. The projected form leaves out the energy of that canting, which can exceed the whole anisotropy, and reverse its sign.", "The finest k-mesh has 9,261 points. The directions' energies are summed on it by tetrahedra, which have no smearing but converge more slowly with the k-mesh. The density, the spin and orbital moments and the elements' shares have a Gaussian smearing of 0.1 eV. The PAW data and the cutoff, of 528 eV, are the defaults of the DFT code."]}, "run_times": {"this_property": ["r²SCAN single point (10 atoms, 7×7×7 k-mesh, spin-polarised): 22 s on 4 vCPUs (Intel Xeon).", "NumPy and SciPy, dipolar sum over the spin density: 3 s on 4 vCPUs (Intel Xeon).", "r²SCAN single point with force-theorem magnetic anisotropy, continued from the converged state, 2 runs (10 atoms, 7×7×7 k-mesh, spin-polarised): 4.0 min (14×14×14 k-mesh for the non-self-consistent bands) and 9.8 min (21×21×21 k-mesh for the non-self-consistent bands) on 4 vCPUs (Intel Xeon).", "Together these used 57 vCPU-minutes."]}}